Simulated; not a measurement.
{"material": "amorphous Al₁O₀.₃₃N₀.₇₈ on monolayer WS₂", "family": "amorphous insulators on monolayer channels", "design": {"channel": "WS2", "host": "Al", "guest": null, "share": 0.4, "nitrogen": 0.7}, "what": "one periodic stack of amorphous Al₁O₀.₃₃N₀.₇₈ and monolayer WS₂, with two interfaces", "formula": "Al72W12H8N58O25S24", "method": "A stack is periodic, with one perfect trigonal prismatic sheet of 12 formula units between the two faces of a film of the insulator. The film was melted and quenched alone by the learned potential PET-MAD, with every mass set to 25 u, and four hydrogens on each face, which extra anions balance (two H₂O in an oxide). Restraints kept it within 21 Å, the anions apart, and each hydrogen on an anion near its face. That potential, with D3's dispersion, laid the sheet on the film and set the stack's height. Then r²SCAN+rVV10 relaxed its atoms for up to about eight steps at Γ, and r²SCAN at one other k-point lined up the sheet and the film's middle by the potentials at their atoms. The insulator's edges are medians over 6 cells of the glass alone, which PET-MAD quenched and r²SCAN relaxed. They are from PBE0 with 1/ε∞ of exact exchange, in one snapshot of PET-MAD's zero-point and 300 K vibrations. The sheet is cut from the 2H crystal, as r²SCAN+rVV10 relaxes that. Its edges are the free sheet's in HSE06, each moved as spin–orbit coupling moves r²SCAN's. The code is our DFT code, but for the crystal, the spin–orbit shifts and the glass's ε∞, which are VASP's.", "check_against_measurements": {"summary": "This method failed its check, against 20 barriers for holes by photoemission on MoS₂ and WS₂ of one or more layers. A change of insulator was 1.31 eV off (root mean square), where 0.5 was allowed and predicting no change gives 1.28. The values were 1.0 eV off, and the worst, one each of TiO₂ and ZnO, 2.5 eV. Three changes of channel on silica were 0.95 eV off, against 0.57. Six conduction edges by internal photoemission were from 0.4 eV too low to 1.4 eV too high. These figures are from before hydrogen was tethered to the anions in the melt. The channel's gap, which the barrier for electrons subtracts, is unchecked, as are the density, the permittivity and the bonds.", "properties": {}}, "caveats": ["The barriers rest on the dipoles of the film's faces, which the potential and the assumed amount of hydrogen set, and the standard errors leave that out. The potential feels no long-range field, and nothing keeps a film unpolarised. So a stack's barriers are for the film's middle, between faces whose own can differ by 2 eV. An insulator that is grown on a sheet may meet it quite differently, and its screening of the sheet's gap isn't included.", "A stack has a gap if r²SCAN gives it over 0.3 eV at its one k-point. The others are averaged in, and the mean is unsound if they are the majority.", "By our own rule, a cell is partly crystallised if its cations' strongest Bragg peak is over half a perfect crystal's. Glassy ones have 0.15 to 0.4 of it, and some lie between.", "The hybrid's gaps of these glasses can miss those of real films by about 2 eV either way. Silica's is 9.9 eV against a measured 8.9 (Afanas'ev and Stesmans, 2000).", "The quick quench leaves defects in some films, such as molecules of water, or silicon with under four anions."], "this_stack": {"electron_barrier_ev": 0.955, "hole_barrier_ev": 1.321, "r2scan_gap_at_one_k_point_ev": 1.303}, "mean_of_all_stacks": {"electron_barrier_ev": 1.183, "hole_barrier_ev": 1.091, "percent_with_a_gap": 100.0}, "partly_crystallised": false, "strongest_bragg_peak_of_the_cations": 0.209, "closest_pair_across_without_hydrogen": {"atoms": "S–Al", "angstrom": 2.46}, "hydrogens_on_no_anion": 0, "quench_ps": 14.1, "structure_from_learned_potential": {"lattice_angstrom": [[10.97, 0.0, 0.0], [-5.485, 9.5, 0.0], [0.0, 0.0, 26.327]], "sites_fractional": [["W", 0.1198, 0.6051, 0.0511], ["S", 0.7897, 0.2717, 0.9933], ["S", 0.7885, 0.2755, 0.1104], ["W", 0.2878, 0.9406, 0.0522], ["S", 0.9554, 0.6075, 0.9912], ["S", 0.9531, 0.6048, 0.1102], ["W", 0.1216, 0.1066, 0.0519], ["S", 0.7883, 0.7729, 0.993], ["S", 0.7882, 0.7728, 0.1111], ["W", 0.2874, 0.4395, 0.0508], ["S", 0.9554, 0.1064, 0.9927], ["S", 0.9549, 0.1071, 0.1113], ["W", 0.4564, 0.7739, 0.0514], ["S", 0.1208, 0.4401, 0.9912], ["S", 0.1196, 0.4385, 0.1097], ["W", 0.4533, 0.2733, 0.0512], ["S", 0.1214, 0.9395, 0.9924], ["S", 0.1203, 0.9393, 0.1113], ["W", 0.6206, 0.6069, 0.0512], ["S", 0.2865, 0.2717, 0.9916], ["S", 0.2881, 0.2743, 0.1109], ["W", 0.7878, 0.94, 0.0519], ["S", 0.4548, 0.6078, 0.9914], ["S", 0.4546, 0.6061, 0.1101], ["W", 0.6209, 0.1057, 0.0519], ["S", 0.2886, 0.7744, 0.9927], ["S", 0.2882, 0.7715, 0.11], ["W", 0.7873, 0.4409, 0.0502], ["S", 0.4539, 0.1053, 0.9927], ["S", 0.4555, 0.1085, 0.1109], ["W", 0.9547, 0.7722, 0.0516], ["S", 0.6166, 0.4412, 0.991], ["S", 0.6212, 0.4402, 0.1102], ["W", 0.9553, 0.2726, 0.0513], ["S", 0.6223, 0.9405, 0.992], ["S", 0.6214, 0.9402, 0.1114], ["N", 0.2514, 0.5394, 0.2035], ["N", 0.4356, 0.3648, 0.8466], ["Al", 0.2622, 0.7087, 0.2028], ["O", 0.5014, 0.8259, 0.331], ["Al", 0.0014, 0.6681, 0.3761], ["Al", 0.4062, 0.6129, 0.5256], ["N", 0.9944, 0.2375, 0.3501], ["Al", 0.1215, 0.9112, 0.3323], ["Al", 0.9969, 0.7736, 0.4864], ["O", 0.31, 0.5191, 0.694], ["Al", 0.017, 0.0561, 0.503], ["Al", 0.8986, 0.3359, 0.3262], ["Al", 0.5497, 0.4047, 0.5122], ["Al", 0.0965, 0.3863, 0.4831], ["N", 0.6856, 0.3708, 0.4856], ["Al", 0.7729, 0.9512, 0.6068], ["Al", 0.2244, 0.6567, 0.4469], ["Al", 0.852, 0.7623, 0.8553], ["N", 0.3954, 0.5328, 0.5892], ["Al", 0.2997, 0.1717, 0.8314], ["N", 0.3918, 0.8444, 0.4432], ["Al", 0.9569, 0.7945, 0.5798], ["O", 0.3897, 0.8386, 0.2386], ["Al", 0.7862, 0.4259, 0.8467], ["Al", 0.4589, 0.8959, 0.511], ["Al", 0.2495, 0.5239, 0.6304], ["Al", 0.9139, 0.1467, 0.4125], ["Al", 0.1863, 0.1384, 0.2429], ["N", 0.5946, 0.0831, 0.518], ["Al", 0.1715, 0.4892, 0.74], ["Al", 0.9587, 0.9013, 0.6741], ["N", 0.8145, 0.8478, 0.7943], ["N", 0.9952, 0.4473, 0.2742], ["N", 0.855, 0.5068, 0.6418], ["Al", 0.7388, 0.831, 0.5195], ["Al", 0.3562, 0.8504, 0.3014], ["Al", 0.5854, 0.4289, 0.8912], ["N", 0.6208, 0.9664, 0.6208], ["Al", 0.9834, 0.6336, 0.7772], ["Al", 0.9764, 0.2188, 0.6802], ["N", 0.356, 0.0481, 0.8645], ["O", 0.8726, 0.158, 0.8026], ["Al", 0.1834, 0.3791, 0.3628], ["O", 0.79, 0.7492, 0.6927], ["O", 0.0783, 0.9964, 0.7241], ["Al", 0.4981, 0.8625, 0.7955], ["N", 0.1891, 0.6589, 0.6244], ["O", 0.7275, 0.1517, 0.3253], ["Al", 0.7902, 0.9803, 0.8365], ["Al", 0.9791, 0.1106, 0.2932], ["N", 0.7638, 0.7804, 0.5864], ["N", 0.4009, 0.2498, 0.5624], ["Al", 0.6027, 0.5989, 0.6005], ["N", 0.1982, 0.4785, 0.424], ["N", 0.0372, 0.0793, 0.4331], ["N", 0.0423, 0.8028, 0.8168], ["Al", 0.2266, 0.8555, 0.8406], ["O", 0.2378, 0.0123, 0.3806], ["N", 0.7927, 0.9371, 0.2902], ["N", 0.3211, 0.3244, 0.3885], ["N", 0.8432, 0.9061, 0.8886], ["Al", 0.2603, 0.1091, 0.7103], ["Al", 0.7488, 0.1893, 0.7625], ["Al", 0.4394, 0.3784, 0.3291], ["Al", 0.0692, 0.2481, 0.7984], ["N", 0.5291, 0.5045, 0.7575], ["N", 0.1529, 0.7577, 0.322], ["N", 0.5805, 0.0128, 0.7434], ["N", 0.6523, 0.2952, 0.8954], ["N", 0.5798, 0.3158, 0.3101], ["N", 0.3434, 0.094, 0.4679], ["Al", 0.5332, 0.3422, 0.7835], ["Al", 0.377, 0.4808, 0.4293], ["N", 0.0854, 0.9468, 0.5344], ["O", 0.489, 0.6546, 0.4055], ["Al", 0.1385, 0.6564, 0.5574], ["N", 0.5788, 0.4828, 0.6545], ["Al", 0.4827, 0.2912, 0.6286], ["N", 0.611, 0.9858, 0.8489], ["N", 0.856, 0.0503, 0.5412], ["N", 0.8555, 0.6421, 0.2734], ["O", 0.8299, 0.3176, 0.5692], ["O", 0.3225, 0.2487, 0.2873], ["Al", 0.4113, 0.0133, 0.7451], ["N", 0.5816, 0.1955, 0.6372], ["Al", 0.6371, 0.0663, 0.6769], ["N", 0.1189, 0.1239, 0.8194], ["Al", 0.0343, 0.6217, 0.6658], ["O", 0.2244, 0.7134, 0.8716], ["N", 0.3206, 0.1041, 0.2146], ["N", 0.9696, 0.6499, 0.541], ["Al", 0.6851, 0.969, 0.3361], ["Al", 0.8797, 0.886, 0.4125], ["Al", 0.0175, 0.1868, 0.586], ["O", 0.4342, 0.0378, 0.3129], ["Al", 0.241, 0.8618, 0.6318], ["N", 0.0828, 0.5918, 0.7307], ["Al", 0.7603, 0.5678, 0.6807], ["N", 0.5528, 0.7891, 0.5056], ["N", 0.6687, 0.2825, 0.7989], ["Al", 0.5652, 0.1369, 0.8533], ["Al", 0.2858, 0.0561, 0.5366], ["Al", 0.1431, 0.5544, 0.8435], ["N", 0.7464, 0.5695, 0.8627], ["O", 0.6187, 0.1941, 0.4098], ["N", 0.2167, 0.5854, 0.5142], ["Al", 0.7803, 0.3184, 0.6386], ["N", 0.9455, 0.0566, 0.6433], ["Al", 0.7909, 0.1778, 0.5201], ["O", 0.6658, 0.5117, 0.5594], ["Al", 0.5434, 0.1765, 0.4712], ["O", 0.4783, 0.6979, 0.8055], ["N", 0.8465, 0.8027, 0.4746], ["O", 0.0835, 0.2965, 0.7325], ["Al", 0.4776, 0.6446, 0.3361], ["O", 0.3349, 0.263, 0.6727], ["Al", 0.4116, 0.5142, 0.8106], ["Al", 0.8781, 0.8194, 0.2975], ["O", 0.3048, 0.5083, 0.3207], ["O", 0.337, 0.8688, 0.7875], ["Al", 0.5573, 0.8242, 0.4321], ["N", 0.7432, 0.9554, 0.4028], ["N", 0.8147, 0.2241, 0.6927], ["N", 0.3801, 0.1605, 0.7654], ["N", 0.2058, 0.4512, 0.8098], ["Al", 0.0182, 0.9495, 0.7895], ["Al", 0.4299, 0.1732, 0.2706], ["N", 0.4271, 0.4674, 0.4937], ["Al", 0.2344, 0.1475, 0.418], ["O", 0.3152, 0.9822, 0.6857], ["N", 0.9338, 0.7982, 0.3639], ["Al", 0.4314, 0.4505, 0.6963], ["Al", 0.5867, 0.1764, 0.3438], ["Al", 0.1129, 0.4013, 0.2416], ["Al", 0.539, 0.0567, 0.5876], ["Al", 0.8062, 0.4716, 0.5495], ["N", 0.076, 0.2222, 0.2399], ["N", 0.1065, 0.7414, 0.4383], ["O", 0.0847, 0.3405, 0.6282], ["N", 0.0577, 0.988, 0.286], ["Al", 0.0275, 0.6288, 0.2674], ["N", 0.8983, 0.2765, 0.4611], ["Al", 0.2772, 0.9229, 0.4294], ["N", 0.0485, 0.8128, 0.6414], ["N", 0.3409, 0.9278, 0.5678], ["N", 0.8586, 0.4684, 0.3705], ["N", 0.1278, 0.261, 0.5284], ["N", 0.5852, 0.5642, 0.3254], ["Al", 0.7163, 0.6843, 0.7578], ["Al", 0.7867, 0.3567, 0.4298], ["O", 0.9655, 0.5023, 0.829], ["Al", 0.7167, 0.5062, 0.3194], ["Al", 0.314, 0.3542, 0.5486], ["O", 0.1024, 0.6981, 0.209], ["O", 0.8131, 0.5834, 0.749], ["H", 0.3016, 0.015, 0.1967], ["H", 0.3391, 0.532, 0.1996], ["H", 0.8154, 0.6156, 0.2375], ["H", 0.7538, 0.9308, 0.2543], ["H", 0.3479, 0.0536, 0.9031], ["H", 0.6788, 0.2863, 0.9315], ["H", 0.8829, 0.9506, 0.9225], ["H", 0.5776, 0.9304, 0.8823]]}, "structure_after_r2scan": {"lattice_angstrom": [[10.97, 0.0, 0.0], [-5.485, 9.5, 0.0], [0.0, 0.0, 26.327]], "sites_fractional": [["W", 0.111, 0.5842, 0.0537], ["S", 0.7821, 0.2509, 0.9952], ["S", 0.7797, 0.254, 0.1132], ["W", 0.2804, 0.9218, 0.0543], ["S", 0.947, 0.5869, 0.9933], ["S", 0.9438, 0.5834, 0.1132], ["W", 0.1134, 0.0864, 0.0546], ["S", 0.7805, 0.7525, 0.995], ["S", 0.7802, 0.7527, 0.1141], ["W", 0.279, 0.4199, 0.0537], ["S", 0.9483, 0.0874, 0.9952], ["S", 0.9465, 0.0865, 0.1143], ["W", 0.4485, 0.7533, 0.0536], ["S", 0.113, 0.4197, 0.9934], ["S", 0.1122, 0.4186, 0.1134], ["W", 0.4452, 0.2529, 0.0537], ["S", 0.1134, 0.9202, 0.9945], ["S", 0.1127, 0.919, 0.1142], ["W", 0.6123, 0.5878, 0.0539], ["S", 0.278, 0.2518, 0.9941], ["S", 0.2805, 0.2544, 0.114], ["W", 0.7807, 0.9197, 0.0542], ["S", 0.4459, 0.5867, 0.9936], ["S", 0.4459, 0.586, 0.1134], ["W", 0.6126, 0.0853, 0.0537], ["S", 0.28, 0.7537, 0.995], ["S", 0.2812, 0.7529, 0.1121], ["W", 0.7795, 0.42, 0.0526], ["S", 0.446, 0.0861, 0.9943], ["S", 0.4483, 0.0884, 0.1135], ["W", 0.947, 0.7522, 0.0541], ["S", 0.609, 0.4231, 0.9936], ["S", 0.6133, 0.42, 0.1128], ["W", 0.948, 0.2533, 0.054], ["S", 0.6147, 0.9197, 0.9939], ["S", 0.614, 0.9201, 0.1137], ["N", 0.2569, 0.5416, 0.2037], ["N", 0.4386, 0.369, 0.8458], ["Al", 0.2649, 0.7092, 0.2042], ["O", 0.5026, 0.8318, 0.3317], ["Al", 0.0032, 0.6729, 0.3753], ["Al", 0.4072, 0.6172, 0.5248], ["N", 0.9962, 0.2426, 0.3486], ["Al", 0.1228, 0.9161, 0.3315], ["Al", 0.9989, 0.7785, 0.4857], ["O", 0.3129, 0.5241, 0.6935], ["Al", 0.0177, 0.0587, 0.5021], ["Al", 0.8999, 0.3407, 0.3246], ["Al", 0.5473, 0.4055, 0.5115], ["Al", 0.0983, 0.3891, 0.4822], ["N", 0.6845, 0.3742, 0.4837], ["Al", 0.7746, 0.9552, 0.6062], ["Al", 0.2255, 0.6607, 0.4466], ["Al", 0.8536, 0.7659, 0.8552], ["N", 0.3973, 0.5375, 0.5886], ["Al", 0.3025, 0.176, 0.8307], ["N", 0.3929, 0.8491, 0.4427], ["Al", 0.9576, 0.7972, 0.5791], ["O", 0.3931, 0.841, 0.2389], ["Al", 0.7886, 0.4287, 0.8473], ["Al", 0.4604, 0.9015, 0.5107], ["Al", 0.2529, 0.5297, 0.6299], ["Al", 0.9157, 0.1519, 0.4112], ["Al", 0.1867, 0.1422, 0.2422], ["N", 0.5976, 0.0888, 0.5171], ["Al", 0.1755, 0.4942, 0.7398], ["Al", 0.962, 0.9068, 0.6736], ["N", 0.8187, 0.854, 0.7941], ["N", 0.9933, 0.4499, 0.2715], ["N", 0.8602, 0.5139, 0.6435], ["Al", 0.7396, 0.8355, 0.5187], ["Al", 0.3575, 0.856, 0.3013], ["Al", 0.5873, 0.4309, 0.8905], ["N", 0.6238, 0.9727, 0.6202], ["Al", 0.985, 0.6384, 0.7775], ["Al", 0.9793, 0.2242, 0.6796], ["N", 0.3582, 0.0529, 0.8643], ["O", 0.8752, 0.1619, 0.8025], ["Al", 0.1849, 0.3842, 0.3618], ["O", 0.793, 0.7553, 0.6922], ["O", 0.0816, 0.0004, 0.7236], ["Al", 0.5015, 0.8685, 0.7948], ["N", 0.1916, 0.6644, 0.6238], ["O", 0.7287, 0.1563, 0.3241], ["Al", 0.7917, 0.9831, 0.8368], ["Al", 0.9784, 0.1141, 0.2914], ["N", 0.7654, 0.7841, 0.5854], ["N", 0.4026, 0.2551, 0.5617], ["Al", 0.6048, 0.6026, 0.5996], ["N", 0.2003, 0.483, 0.4234], ["N", 0.0385, 0.0841, 0.4322], ["N", 0.0444, 0.8073, 0.817], ["Al", 0.2295, 0.8609, 0.8403], ["O", 0.2381, 0.0164, 0.3801], ["N", 0.793, 0.9403, 0.2894], ["N", 0.3228, 0.3291, 0.3872], ["N", 0.8403, 0.9059, 0.889], ["Al", 0.2636, 0.1145, 0.7099], ["Al", 0.7523, 0.1936, 0.7622], ["Al", 0.4408, 0.385, 0.3274], ["Al", 0.0716, 0.2526, 0.7981], ["N", 0.5323, 0.51, 0.7573], ["N", 0.1546, 0.7623, 0.3212], ["N", 0.5844, 0.0183, 0.7428], ["N", 0.6549, 0.2984, 0.8962], ["N", 0.581, 0.3214, 0.3083], ["N", 0.346, 0.0997, 0.4671], ["Al", 0.5374, 0.3473, 0.7831], ["Al", 0.3786, 0.4849, 0.4285], ["N", 0.0872, 0.9499, 0.5334], ["O", 0.4911, 0.6592, 0.4053], ["Al", 0.1298, 0.6483, 0.5575], ["N", 0.5815, 0.488, 0.654], ["Al", 0.486, 0.2974, 0.6277], ["N", 0.6139, 0.9901, 0.8489], ["N", 0.8575, 0.0546, 0.5407], ["N", 0.8575, 0.6479, 0.2722], ["O", 0.8314, 0.3252, 0.5678], ["O", 0.3257, 0.2584, 0.2845], ["Al", 0.4147, 0.0186, 0.7441], ["N", 0.5864, 0.2028, 0.6367], ["Al", 0.6403, 0.0733, 0.6761], ["N", 0.122, 0.1287, 0.8188], ["Al", 0.0391, 0.6292, 0.6666], ["O", 0.2267, 0.718, 0.871], ["N", 0.3191, 0.104, 0.2135], ["N", 0.9676, 0.6514, 0.5397], ["Al", 0.6867, 0.9742, 0.3355], ["Al", 0.8816, 0.8908, 0.4116], ["Al", 0.0183, 0.1913, 0.585], ["O", 0.4344, 0.0437, 0.3116], ["Al", 0.2451, 0.8677, 0.6301], ["N", 0.0879, 0.5987, 0.7316], ["Al", 0.7627, 0.5733, 0.6808], ["N", 0.5537, 0.7941, 0.505], ["N", 0.6715, 0.2862, 0.7991], ["Al", 0.5672, 0.1404, 0.8535], ["Al", 0.2881, 0.0613, 0.5359], ["Al", 0.1464, 0.5599, 0.8422], ["N", 0.7493, 0.5726, 0.8635], ["O", 0.6202, 0.1982, 0.4082], ["N", 0.2155, 0.5869, 0.5139], ["Al", 0.7846, 0.3267, 0.6381], ["N", 0.9482, 0.062, 0.6425], ["Al", 0.7932, 0.1829, 0.5191], ["O", 0.6647, 0.512, 0.5587], ["Al", 0.5448, 0.1792, 0.4696], ["O", 0.4809, 0.7032, 0.8047], ["N", 0.8483, 0.8078, 0.4738], ["O", 0.0862, 0.3014, 0.7321], ["Al", 0.4795, 0.6503, 0.3359], ["O", 0.3378, 0.2684, 0.6723], ["Al", 0.4155, 0.5196, 0.8102], ["Al", 0.8801, 0.8245, 0.2965], ["O", 0.3066, 0.5149, 0.3206], ["O", 0.341, 0.876, 0.7874], ["Al", 0.5586, 0.829, 0.4313], ["N", 0.7452, 0.9607, 0.4022], ["N", 0.8175, 0.2298, 0.6922], ["N", 0.3838, 0.166, 0.7649], ["N", 0.2095, 0.4556, 0.8094], ["Al", 0.0215, 0.9541, 0.7891], ["Al", 0.4311, 0.1796, 0.269], ["N", 0.4275, 0.4714, 0.4933], ["Al", 0.2363, 0.1528, 0.4171], ["O", 0.318, 0.987, 0.6849], ["N", 0.936, 0.803, 0.363], ["Al", 0.4346, 0.4558, 0.696], ["Al", 0.588, 0.1819, 0.3421], ["Al", 0.1106, 0.4023, 0.2393], ["Al", 0.5429, 0.0639, 0.5869], ["Al", 0.8035, 0.4732, 0.5452], ["N", 0.0746, 0.2238, 0.2374], ["N", 0.1081, 0.7458, 0.4378], ["O", 0.0872, 0.3459, 0.6274], ["N", 0.0596, 0.994, 0.2856], ["Al", 0.0285, 0.6333, 0.2662], ["N", 0.9001, 0.2817, 0.4602], ["Al", 0.2783, 0.9274, 0.4287], ["N", 0.0527, 0.8193, 0.6404], ["N", 0.3476, 0.9375, 0.5674], ["N", 0.8614, 0.4732, 0.3692], ["N", 0.129, 0.2637, 0.5276], ["N", 0.5868, 0.5701, 0.3242], ["Al", 0.7192, 0.6914, 0.7573], ["Al", 0.788, 0.361, 0.4281], ["O", 0.9676, 0.5065, 0.8292], ["Al", 0.717, 0.5115, 0.3177], ["Al", 0.3147, 0.359, 0.5484], ["O", 0.1064, 0.7026, 0.208], ["O", 0.8161, 0.5907, 0.7493], ["H", 0.2952, 0.0081, 0.2002], ["H", 0.3482, 0.5411, 0.2093], ["H", 0.8168, 0.6212, 0.2362], ["H", 0.7506, 0.9313, 0.2541], ["H", 0.3482, 0.0587, 0.9028], ["H", 0.6825, 0.2906, 0.9321], ["H", 0.8598, 0.9365, 0.9254], ["H", 0.5775, 0.9316, 0.8816]]}, "definitions": "The barrier for holes is the channel's valence edge less the insulator's, and that for electrons is the insulator's conduction edge less the channel's. By our own rule, the glass's valence edge passes over one filled level for every 20 anions, which in oxides usually puts it 0.2 to 0.7 eV under the highest, and with nitrogen can put it further. Its conduction edge passes over up to as many empty levels that are spread over fewer than ten atoms.", "run_times": ["r²SCAN and HSE06 on the channel in our DFT code, 2 runs (3 to 12 atoms): 22 to 28 s each on 16 vCPUs (AMD EPYC, Intel Xeon).", "melt, quench and vibrations of the glass with PET-MAD, 6 runs (135 atoms): 2,981 to 3,969 s each on 4 vCPUs (AMD EPYC).", "r²SCAN relaxation of the glass in our DFT code, 6 runs (135 atoms): 101 to 313 s each on 16 vCPUs (AMD EPYC, Intel Xeon).", "levels of the glass in our DFT code, once with HSE06 and twice with dielectric-dependent PBE0, 6 runs (135 atoms): 125 to 267 s each on 16 vCPUs (AMD EPYC).", "melt and quench of the film with PET-MAD, 16 runs (163 atoms): 945 to 3,179 s each on 4 vCPUs (AMD EPYC, Intel Xeon).", "relaxation of the sheet on the film with PET-MAD and D3, 16 runs (199 atoms): 283 to 2,265 s each on 4 vCPUs (AMD EPYC, Intel Xeon).", "r²SCAN+rVV10 relaxation of the stack in our DFT code, 16 runs (199 atoms): 60 to 195 s each on 16 vCPUs (AMD EPYC, Intel Xeon)."]}